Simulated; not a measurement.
{"title": "C₃H₈(g) → CH(CH₃)₂* + H*, at two bonded surface atoms (bare Ga and bare N) on GaN(10-10)", "sort": "dissociative adsorption", "process": "epitaxy on GaN from the vapour, or its doping, pretreatment or contamination", "equation": "C₃H₈(g) → CH(CH₃)₂* + H*", "surface": "GaN(10-10): the unreconstructed m-plane. It is clean. The site is two bonded surface atoms (Ga and N), which are bare. In the equation, * marks a group on the surface.", "molecules": ["propane"], "series": [{"series": "dissociative adsorption, as the reaction changes (crystal: GaN; face: (10-10); cover of the other sites: none; at two bonded surface atoms (bare Ga and bare N))", "what_changes": "the reaction", "here": "C₃H₈(g) → CH(CH₃)₂* + H*"}, {"series": "dissociative adsorption, as the face changes (reaction: C₃H₈(g) → CH(CH₃)₂* + H*; crystal: GaN; cover of the other sites: none)", "what_changes": "the face", "here": "(10-10), at two bonded surface atoms (bare Ga and bare N)"}, {"series": "dissociative adsorption, as the crystal changes (reaction: C₃H₈(g) → CH(CH₃)₂* + H*; face: (10-10); cover of the other sites: none; site: two bonded surface atoms)", "what_changes": "the crystal", "here": "GaN, at two bonded surface atoms (bare Ga and bare N)"}, {"series": "dissociative adsorption, as the site changes (reaction: C₃H₈(g) → CH(CH₃)₂* + H*; crystal: GaN; face: (10-10); cover of the other sites: none)", "what_changes": "the site", "here": "at two bonded surface atoms (bare Ga and bare N)"}], "method": {"slab": "The slab has 6 atomic layers, and was built at the bulk's r²SCAN+rVV10 lattice constants. Its lowest two layers are held, as is the underside's ending of H. The top's reconstruction and cover were chosen, and weren't tested against others. For this record DFT relaxed all but the 48 held atoms of the slab's 112 (Ga₄₈N₄₈H₁₆), in a periodic cell of 12.71 by 10.35 Å at 90° (1.32 nm²) that is 25 Å high.", "dft": "Plane-wave PAW DFT in our DFT code, with a cutoff of 510 eV (around which the plane waves fade out), a 2×2 mesh of k-points shifted from Γ by 0.5 and 0.5 of a step, Gaussian smearing of 0.02 eV and a dipole correction. Each gas is one molecule in a box, at the same cutoff. Structures were converged on r²SCAN+rVV10's own forces, to 0.03 eV/Å unless a doubt says otherwise, by our optimiser, in which a learned potential only chooses the next point. Each energy is then a single point with a search for lower electronic states, magnetic ones included. The values in HSE06-D3(BJ), rev-vdW-DF2, RPBE and ωB97M-V are such single points on r²SCAN+rVV10's structures, and not those methods' own minima or saddles. RPBE has no dispersion term, so can put a state that dispersion binds, as it does a large adsorbed molecule, far too high.", "search": "Paths were searched with the potential PET-MAD (PET-MAD-S 1.6, learned from r²SCAN without spin), with D3(BJ) added. From 2 choices of reacting atoms it relaxed 109 poses with the bonds half made, tried to climb from 16 of them to saddles, and drove the bonds from 10 other starts, and found 20 paths, repeats included. The choices were of these sorts: CH(CH₃)₂ goes to the Ga atom and H to the N atom; CH(CH₃)₂ goes to the N atom and H to the Ga atom. 2 of the lowest paths were then tried in DFT. The record gives one that runs downhill from the gas if there is one, and otherwise the lowest, preferring those without side reactions. Each saddle has a negative curvature in DFT, and was followed down on both sides. A lower path, or another reaction altogether, may exist. Any barrier between the gas and the path's start wasn't searched for in DFT.", "zero_point_terms": "They are harmonic, from the vibrations of 17 atoms at and around the reacting bonds, with all the others held. Each is for r²SCAN+rVV10's own states, and needn't suit a method whose value is between others.", "warnings": "The optimiser's points go through the program's interface for dynamics, which can warn of a trajectory's energy whenever the search jumps to an unrelated structure. A real change of electronic state at a given structure shows against its single point, and is then listed as a doubt."}, "known_errors": ["This sort of step missed our check against measurements. Against 3 measured activation energies of hydrides' and HCl's sticking on Si(001) and Ge(001), with zero-point terms added and the lowest of our mechanisms for each, r²SCAN+rVV10 was off by 0.33 eV on average (98% of their mean size), and too low in each. On the same structures the error was 0.26 eV (77%) in HSE06-D3(BJ), 0.21 eV (62%) in rev-vdW-DF2, 0.19 eV (57%) in RPBE. An apparent activation energy of sticking is only a rough measure of the saddle's energy from the gas.", "In 94 random steps of this kind, a second search with two to four times the tries found a path more than 0.1 eV lower, or one with no barrier, in 6, where barriers averaged 1.0 eV. Six slower ones hadn't ended, and neither search can find a mechanism that wasn't among its routes.", "On our structures, mostly of non-metals, VASP's single points repeated 133 of r²SCAN+rVV10's barriers to 0.008 eV on average (1% of their mean size), and 159 reaction energies to 0.012 eV (1%). A finer k-mesh moved such values by under 0.01 eV on average (under 1%), and by 0.17 eV at most.", "Energies are electronic ones, extrapolated to no smearing, with no zero-point, thermal or entropy terms and no spin–orbit coupling. They hold for this slab and coverage, and the slab's size wasn't varied for this case."], "reacting_bonds": {"site_and_mechanism": "CH(CH₃)₂ goes to the Ga atom and H to the N atom", "bonds_to_form": ["C113–Ga2", "H122–N6"], "bonds_to_break": ["C113–H122"]}, "outcome": "One saddle was found on the path.", "values": [{"quantity": "barrier", "definition": "The energy of the saddle less that of the adsorbed complex. The path itself starts 0.04 eV above the latter, and no barrier between those two was calculated.", "eV": {"r²SCAN+rVV10": 1.18, "HSE06-D3(BJ)": 1.17, "rev-vdW-DF2": 1.16, "RPBE": 1.19, "ωB97M-V": 1.35}, "agreement": "The slab's 4 methods with dispersion span 0.19 eV, or 16% of r²SCAN+rVV10's value.", "zero_point_term_to_add_eV": {"r²SCAN+rVV10": -0.13}}, {"quantity": "saddle's energy from the gas", "definition": "The energy of the saddle less that of the reactants apart. It's negative where the saddle lies below the gas's level.", "eV": {"r²SCAN+rVV10": 0.64, "HSE06-D3(BJ)": 0.59, "rev-vdW-DF2": 0.76, "RPBE": 1.47, "ωB97M-V": 0.75}, "agreement": "The slab's 4 methods with dispersion agree on the sign, and span 0.17 eV, or 27% of r²SCAN+rVV10's value. RPBE, without dispersion, has the same sign as r²SCAN+rVV10.", "zero_point_term_to_add_eV": {"r²SCAN+rVV10": -0.1}}, {"quantity": "reverse barrier", "definition": "The energy of the saddle less that of the path's end.", "eV": {"r²SCAN+rVV10": 2.4, "HSE06-D3(BJ)": 2.46, "rev-vdW-DF2": 2.34, "RPBE": 2.32, "ωB97M-V": 2.63}, "agreement": "The slab's 4 methods with dispersion span 0.29 eV, or 12% of r²SCAN+rVV10's value.", "zero_point_term_to_add_eV": {"r²SCAN+rVV10": -0.14}}, {"quantity": "largest rise", "definition": "Each method's own largest rise from one state to a later one, between the reactants and the products, among the states that it calculated. In r²SCAN+rVV10 it's from the adsorbed complex to the saddle.", "eV": {"r²SCAN+rVV10": 1.18, "HSE06-D3(BJ)": 1.17, "rev-vdW-DF2": 1.16, "RPBE": 1.47, "ωB97M-V": 1.35}, "agreement": "The slab's 4 methods with dispersion span 0.19 eV, or 16% of r²SCAN+rVV10's value.", "zero_point_term_to_add_eV": {"r²SCAN+rVV10": -0.13}}, {"quantity": "adsorption energy", "definition": "The energy of the adsorbed complex less that of the reactants apart. It's negative where the gas binds, before it reacts. Only places near the reacting sites were searched.", "eV": {"r²SCAN+rVV10": -0.54, "HSE06-D3(BJ)": -0.58, "rev-vdW-DF2": -0.4, "RPBE": 0.29, "ωB97M-V": -0.59}, "agreement": "The slab's 4 methods with dispersion agree on the sign, and span 0.19 eV, or 35% of r²SCAN+rVV10's value. RPBE, without dispersion, has the opposite sign to r²SCAN+rVV10.", "zero_point_term_to_add_eV": {"r²SCAN+rVV10": 0.02}}, {"quantity": "reaction energy", "definition": "The energy of the path's end less that of the reactants apart. It's negative where the step releases energy. The product is the minimum in which this path ends, and may not be the lowest.", "eV": {"r²SCAN+rVV10": -1.76, "HSE06-D3(BJ)": -1.87, "rev-vdW-DF2": -1.59, "RPBE": -0.84, "ωB97M-V": -1.87}, "agreement": "The slab's 4 methods with dispersion agree on the sign, and span 0.28 eV, or 16% of r²SCAN+rVV10's value. RPBE, without dispersion, has the same sign as r²SCAN+rVV10.", "zero_point_term_to_add_eV": {"r²SCAN+rVV10": 0.04}}], "rate_constants": {"about": "log₁₀ of rates in s⁻¹ over one saddle at one site, by harmonic transition-state theory. Each takes its method's energies, and r²SCAN+rVV10's quantum vibrations of the atoms that the zero-point terms cover, with those under 50 cm⁻¹ raised to that. The spread is that of the methods with dispersion. It isn't the whole error, since tunnelling, other paths, anharmonic motion and the other atoms' entropy are left out. None is given where a barrier is too low for the theory, or from a molecule that the method binds by under 3kT. They haven't been checked against measurements, and aren't rates of growth or etching.", "tables": [{"of": "From the gas over the saddle. It's for a free site and an ideal gas at 1 Torr, and holds while adsorbed molecules mostly desorb again. None is given where they would mostly fill the site.", "rates": [{"celsius": 700, "log10_per_second": {"r²SCAN+rVV10": -1.2, "HSE06-D3(BJ)": -1.0, "rev-vdW-DF2": -1.9, "RPBE": -5.6, "ωB97M-V": -1.9}, "spread_in_decades": 0.9}, {"celsius": 900, "log10_per_second": {"r²SCAN+rVV10": -0.6, "HSE06-D3(BJ)": -0.4, "rev-vdW-DF2": -1.1, "RPBE": -4.2, "ωB97M-V": -1.1}, "spread_in_decades": 0.7}, {"celsius": 1100, "log10_per_second": {"r²SCAN+rVV10": -0.1, "HSE06-D3(BJ)": 0.1, "rev-vdW-DF2": -0.6, "RPBE": -3.2, "ωB97M-V": -0.6}, "spread_in_decades": 0.7}]}, {"of": "From the adsorbed complex over the saddle. The molecule can desorb instead, so this doesn't rank gases by how readily they react.", "rates": [{"celsius": 700, "log10_per_second": {"r²SCAN+rVV10": 7.2, "HSE06-D3(BJ)": 7.2, "rev-vdW-DF2": 7.3, "RPBE": null, "ωB97M-V": 6.3}, "spread_in_decades": 1.0}, {"celsius": 900, "log10_per_second": {"r²SCAN+rVV10": 8.2, "HSE06-D3(BJ)": 8.2, "rev-vdW-DF2": 8.2, "RPBE": null, "ωB97M-V": 7.4}, "spread_in_decades": 0.8}, {"celsius": 1100, "log10_per_second": {"r²SCAN+rVV10": 8.9, "HSE06-D3(BJ)": 8.9, "rev-vdW-DF2": 8.9, "RPBE": null, "ωB97M-V": 8.2}, "spread_in_decades": 0.7}]}, {"of": "Backwards from the path's end over the saddle.", "rates": [{"celsius": 700, "log10_per_second": {"r²SCAN+rVV10": 1.8, "HSE06-D3(BJ)": 1.5, "rev-vdW-DF2": 2.1, "RPBE": 2.2, "ωB97M-V": 0.6}, "spread_in_decades": 1.5}, {"celsius": 900, "log10_per_second": {"r²SCAN+rVV10": 3.8, "HSE06-D3(BJ)": 3.6, "rev-vdW-DF2": 4.1, "RPBE": 4.2, "ωB97M-V": 2.9}, "spread_in_decades": 1.2}, {"celsius": 1100, "log10_per_second": {"r²SCAN+rVV10": 5.3, "HSE06-D3(BJ)": 5.1, "rev-vdW-DF2": 5.5, "RPBE": 5.6, "ωB97M-V": 4.5}, "spread_in_decades": 1.0}]}]}, "states": {"about": "All of these are r²SCAN+rVV10's, unless a key names another method. An atom's number is its place in the cell, and a bonded neighbour is any atom within about 1.3 times the sum of the covalent radii, which at a saddle can be a mere contact. Energies count from the surface before the step, with any arriving gas far away. An imaginary wavenumber is from DFT's curvature along a direction that the optimiser's model gave, so its size is a lower limit. A slab's gap and edges are those of the whole thin slab at its k-points, surface states and underside included, so they aren't the material's own. Those points omit Γ, so they can overstate even the slab's gap, and serve only to compare states. Where a molecule has no bound empty level, its LUMO is a state of its box. The dipole is the whole cell's, and is positive where its positive end is on top.", "in_order": [{"state": "the surface before the step", "is": "a minimum", "bonded_neighbours_Å": {"Ga2": "N6 1.81, N22 1.90, N23 1.90", "N6": "Ga2 1.81, Ga26 1.88, Ga27 1.88"}, "bader_charges_e": {"Ga2": 1.55, "N6": -1.59}, "gap_eV": {"r²SCAN+rVV10": 2.66, "HSE06-D3(BJ)": 3.49}, "band_edges_from_the_vacuum_eV": {"r²SCAN+rVV10": {"highest_filled": -5.93, "lowest_empty": -3.26}, "HSE06-D3(BJ)": {"highest_filled": -6.32, "lowest_empty": -2.84}}, "dipole_e_Å": 0.14}, {"state": "the arriving gas", "is": "a molecule of C₃H₈", "lengths_Å": {"C113–H122": 1.09}, "bonded_neighbours_Å": {"C113": "H122 1.09, H123 1.09, C118 1.52, C114 1.52", "H122": "C113 1.09"}, "bader_charges_e": {"C113": 0.09, "H122": -0.03}, "homo_lumo_gap_eV": {"r²SCAN+rVV10": 7.92, "HSE06-D3(BJ)": 8.3}}, {"state": "the adsorbed complex", "is": "a minimum off the path, the lowest that was found with the gas whole, which may lie at another site", "energy_eV": -0.54, "lengths_Å": {"C113–H122": 1.09, "H120–Ga2": 2.38, "H115–Ga1": 2.38}, "bonded_neighbours_Å": {"Ga1": "N5 1.82, N21 1.90, N22 1.90", "Ga2": "N6 1.82, N23 1.90, N22 1.90", "C113": "H123 1.09, H122 1.09, C118 1.52, C114 1.52", "H115": "C114 1.10", "H120": "C118 1.10", "H122": "C113 1.09"}, "bader_charges_e": {"Ga1": 1.58, "Ga2": 1.58, "C113": 0.07, "H115": -0.03, "H120": -0.03, "H122": 0.01, "sum over the atoms from the gas": 0.0}, "gap_eV": {"r²SCAN+rVV10": 2.67, "HSE06-D3(BJ)": 3.51}, "dipole_e_Å": 0.43}, {"state": "the path's start", "is": "a minimum", "energy_eV": -0.5, "lengths_Å": {"C113–Ga2": 2.79, "H122–N6": 3.12, "C113–H122": 1.1}}, {"state": "the saddle", "is": "a saddle", "energy_eV": 0.64, "lengths_Å": {"C113–Ga2": 2.21, "H122–N6": 1.43, "C113–H122": 1.4}, "angles_deg": {"H122–C113–Ga2": 52, "C113–H122–N6": 162}, "imaginary_wavenumber_per_cm": 1545, "bonded_neighbours_Å": {"Ga2": "H122 1.75, N22 1.91, N23 1.91, N6 1.92, C113 2.21", "N6": "Ga26 1.88, Ga27 1.88, Ga2 1.92", "C113": "H123 1.10, H122 1.40, C118 1.52, C114 1.54, Ga2 2.21", "H122": "C113 1.40, Ga2 1.75"}, "bader_charges_e": {"Ga2": 1.64, "N6": -1.61, "C113": -0.36, "H122": 0.32, "sum over the atoms from the gas": -0.01}, "gap_eV": {"r²SCAN+rVV10": 2.55, "HSE06-D3(BJ)": 3.38}, "dipole_e_Å": 0.36}, {"state": "the path's end", "is": "a minimum", "energy_eV": -1.76, "lengths_Å": {"C113–Ga2": 1.98, "H122–N6": 1.02, "C113–H122": 3.01}, "bonded_neighbours_Å": {"Ga2": "N22 1.97, N23 1.98, N6 1.99, C113 1.98", "N6": "H122 1.02, Ga27 1.93, Ga26 1.93, Ga2 1.99", "C113": "H123 1.09, C118 1.53, C114 1.53, Ga2 1.98", "H122": "N6 1.02"}, "bader_charges_e": {"Ga2": 1.54, "N6": -1.48, "C113": -0.3, "H122": 0.36, "sum over the atoms from the gas": -0.04}, "gap_eV": {"r²SCAN+rVV10": 2.7, "HSE06-D3(BJ)": 3.52}, "dipole_e_Å": 0.29}]}, "structures": {"about": "Positions in Å of the reacting groups and the atoms that hold them, with the vacuum along +z. The slab is periodic in its plane, so two bonded atoms may be printed a cell apart. The minima and saddles are r²SCAN+rVV10's.", "the path's start": "Ga2 4.76 2.71 13.69; N6 4.77 4.52 13.90; N22 3.18 1.91 12.99; N23 6.35 1.91 12.99; Ga26 3.19 5.13 13.09; Ga27 6.35 5.13 13.08; C113 4.82 1.83 16.33; C114 6.25 2.20 16.68; H115 6.59 3.07 16.11; H116 6.33 2.46 17.73; H117 6.92 1.35 16.49; C118 4.25 0.71 17.19; H119 3.25 0.42 16.86; H120 4.88 -0.18 17.12; H121 4.19 1.02 18.24; H122 4.17 2.71 16.37; H123 4.79 1.40 15.30", "the saddle": "Ga2 4.77 2.60 13.76; N6 4.76 4.52 13.89; N22 3.17 1.90 12.98; N23 6.36 1.90 12.98; Ga26 3.18 5.13 13.07; Ga27 6.35 5.13 13.08; C113 4.70 2.65 15.96; C114 5.61 3.42 16.93; H115 6.60 3.59 16.50; H116 5.19 4.40 17.15; H117 5.73 2.88 17.87; C118 3.28 2.47 16.49; H119 2.72 1.71 15.93; H120 3.28 2.13 17.53; H121 2.72 3.41 16.45; H122 4.71 3.74 15.09; H123 5.15 1.65 15.84", "the path's end": "Ga2 4.76 2.52 14.04; N6 4.77 4.50 13.85; N22 3.20 1.93 12.99; N23 6.33 1.93 13.00; Ga26 3.14 5.12 13.02; Ga27 6.39 5.12 13.02; C113 4.65 2.03 15.96; C114 5.25 3.12 16.86; H115 6.27 3.40 16.58; H116 4.64 4.03 16.83; H117 5.27 2.80 17.91; C118 3.21 1.73 16.35; H119 2.80 0.88 15.81; H120 3.12 1.51 17.42; H121 2.56 2.61 16.18; H122 4.77 4.82 14.82; H123 5.24 1.11 16.07"}, "run_times": ["relaxations with the learned potential PET-MAD and D3(BJ) (112 atoms): 22 s on 8 vCPUs (Intel Xeon).", "search for the step's paths with the learned potential PET-MAD and D3(BJ) (123 atoms): 1,556 s on 16 vCPUs (Intel Xeon).", "r²SCAN+rVV10 relaxation in our DFT code, with the learned potential PET-MAD choosing the steps, 4 runs (112 to 123 atoms): 55 to 133 s each on 16 vCPUs (AMD EPYC).", "r²SCAN+rVV10 single point in our DFT code, with a search for lower electronic states, 7 runs (112 to 123 atoms): 89 to 140 s each on 16 vCPUs (AMD EPYC).", "r²SCAN+rVV10 relaxation of a molecule in our DFT code, with the learned potential PET-MAD choosing the steps (11 atoms): 15 s on 8 vCPUs (AMD EPYC).", "r²SCAN+rVV10 single point of a molecule in our DFT code, with a search for lower electronic states (11 atoms): 20 s on 8 vCPUs (AMD EPYC).", "r²SCAN+rVV10 search for saddles and their ends in our DFT code, with the learned potential PET-MAD choosing the steps (123 atoms): 803 s on 16 vCPUs (AMD EPYC).", "rev-vdW-DF2 single point of a molecule in our DFT code, with a search for lower electronic states (11 atoms): 13 s on 8 vCPUs (AMD EPYC).", "RPBE single point of a molecule in our DFT code, with a search for lower electronic states (11 atoms): 7 s on 8 vCPUs (AMD EPYC).", "HSE06-D3(BJ) single point of a molecule in our DFT code, with a search for lower electronic states (11 atoms): 15 s on 8 vCPUs (AMD EPYC).", "ωB97M-V single point of a molecule in our DFT code, with a search for lower electronic states (11 atoms): 43 s on 8 vCPUs (AMD EPYC).", "rev-vdW-DF2 single point in our DFT code, with a search for lower electronic states (112 atoms): 70 s on 16 vCPUs (AMD EPYC).", "RPBE single point in our DFT code, with a search for lower electronic states (112 atoms): 53 s on 16 vCPUs (AMD EPYC).", "HSE06-D3(BJ) single point in our DFT code, with a search for lower electronic states (112 atoms): 26 s on one H200.", "ωB97M-V single point in our DFT code, with a search for lower electronic states (112 atoms): 59 s on one H200.", "rev-vdW-DF2 single points on 3 structures in our DFT code, with a search for lower electronic states (123 atoms): 214 s on 16 vCPUs (AMD EPYC).", "RPBE single points on 3 structures in our DFT code, with a search for lower electronic states (123 atoms): 219 s on 16 vCPUs (AMD EPYC).", "HSE06-D3(BJ) single points on 3 structures in our DFT code, with a search for lower electronic states (123 atoms): 74 s on one H200.", "ωB97M-V single points on 3 structures in our DFT code, with a search for lower electronic states (123 atoms): 197 s on one H200.", "r²SCAN+rVV10 force constants by finite differences in our DFT code, 4 runs (112 to 123 atoms): 382 to 1,399 s each on 16 vCPUs (AMD EPYC).", "r²SCAN+rVV10 force constants by finite differences in our DFT code (11 atoms): 126 s on 8 vCPUs (AMD EPYC)."]}